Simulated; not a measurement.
{"formula": "TlCr5Se8", "space_group": "C2/m", "property": "the gap and the moments in a hybrid functional", "method": {"name": "a hybrid functional, starting from the crystal as relaxed in r²SCAN", "program": "dft", "settings": {"hybrid": "B3LYP"}, "run_in": "B3LYP", "as_run": ["The DFT code calculated the crystal as relaxed in r²SCAN, with no atom moved and in its magnetic order, in B3LYP, which has 20% exact exchange at every range, with parameters fitted to molecules."], "in_general": "Bands and any moments are made self-consistent in the hybrid from the ground state's magnetic order, with atoms held and without spin–orbit coupling. The less a crystal screens, the more exact exchange it needs. In our tests against 125 nonmagnetic solids' measured gaps, HSE06 was mostly nearer where PBE0 gave under 5 eV, which averaged 0.5 too wide. PBE0 was nearer above. Beyond 6.5 eV both fell short. The DFT code gives the levels and the moments, and our own scripts find the band edges among them.", "caveats": ["Spin–orbit coupling, which is left out, may narrow this gap. In our tests on 202 insulators with thallium, pooled over methods from PBE and r²SCAN to hybrids and G₀W₀, it took 0.15 eV off the gap in the median, and up to 1.0."]}, "notes": ["The DFT code calculated the crystal as relaxed in r²SCAN, with no atom moved and in its magnetic order, in B3LYP, which has 20% exact exchange at every range, with parameters fitted to molecules."], "values": {"band_gap_by_B3LYP_in_eV": 1.36}, "structure": {"cell": {"a": 18.949, "b": 3.665, "c": 9.089, "beta": 105.32}, "sites": [["Tl", "2a", 0, 0, 0], ["Cr", "2d", 0, 0.5, 0.5], ["Cr", "4i", 0.1578, 0, 0.4743], ["Cr", "4i", 0.2044, 0, 0.8343], ["Se", "4i", 0.0761, 0, 0.6515], ["Se", "4i", 0.2619, 0, 0.3441], ["Se", "4i", 0.3299, 0, 0.0109], ["Se", "4i", 0.4164, 0, 0.6775]], "relaxed_in": "r²SCAN", "starting_structure": "a measured one from the Crystallography Open Database"}, "notes_on_the_results": {"notes": ["Band gap (B3LYP): 1.36 eV, indirect, from the zone-boundary point k = (0, 0, 0.5) to a point near k = (1, 0.47, −0.5). Both edges belong to the majority spin. The least direct gap within one spin is 1.49 eV, at a point near k = (0, 0.16, 0). Spin–orbit coupling, which is left out, may narrow this gap. In our tests on 202 insulators with thallium, pooled over methods from PBE and r²SCAN to hybrids and G₀W₀, it took 0.15 eV off the gap in the median, and up to 1.0. r²SCAN's own gap is 0.42 eV, from the zone-boundary point k = (1, 0, −0.5) to a point near k = (1, 0.47, −0.5), and its least direct gap within one spin is 0.65 eV. Here k is in the reciprocal axes of the conventional cell.", "Moments in B3LYP: Cr1 2.92 (2.89 before), Cr2 2.96 (2.94 before), Cr3 2.96 (2.94 before) μB, with a net moment of 15.00 μB per formula unit."]}, "run_times": {"this_calculation": ["B3LYP single point (14 atoms, 36 k-points, spin-polarised): 39 s on 16 vCPUs (AMD EPYC).", "B3LYP single point with band energies (14 atoms, 36 k-points, bands at 10 k-points, spin-polarised): 92 s on 16 vCPUs (AMD EPYC).", "Together these used 35 vCPU-minutes."]}}